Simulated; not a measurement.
{"material": "amorphous SiO₂/largely crystalline HfO₂ with an oxide layer of 75% Yb and 25% In", "family": "dipole layers between amorphous silica and largely crystalline hafnia", "design": {"dopant": "Yb", "codopant": "In", "share": 25}, "added_cations_1e14_per_cm2": {"In": 1.81, "Yb": 5.44}, "method": "Learned potentials made this structure. NEP89 quenched the two films, and PET-MAD relaxed them, and then, with every mass set to 25 u, melted the middle of the stack at 5000 K, held it at 3200 K for 4.5 ps, cooled it to 1400 K in 9 ps and then to 100 K, and relaxed it. r²SCAN in VASP at 420 eV (PAW, Γ point, dipole correction) then relaxed it for up to 12 steps, towards 0.12 eV/Å. Atoms tagged 0 stayed where the potentials put them, and those tagged 2 moved as one body. A threshold shift is the vacuum step of a blank, which is the same stack with a layer of HfO₂, less this stack's. The learned potential is poor for open 4f shells, so it melted Lu in place of Yb, and only the DFT relaxation tells the two apart. There Yb is trivalent, with its 4f electrons held in the core, so their levels are left out of the gap. Our DFT code has no PAW file of Eu, Gd or Yb with 4f in the core, so VASP calculated these cells. The undoped ones are our DFT code's.", "check_against_measurements": "This method missed its check: for six elements, differences between mean shifts were 0.32 V off, where 0.25 was allowed and predicting no change gives 0.44. That supports a large change's direction, and not its size. The other quantities are unchecked. No measured shift was compared for In. No measured shift was compared for Yb.", "limits": "There is no silicon channel, gate metal or fixed charge, and the layer was put at the interface by hand. The potentials have no explicit long-range electrostatics. PET-MAD's energies favour large dipoles more than r²SCAN's do, so it probably exaggerates differences between layers. The slab's free faces can set its gap. The melt's height is fixed by an assumed volume for each oxide, which the added thickness mostly repeats.", "note": "This is one small glass. Its step scatters from glass to glass by 0.6 to 1.2 V, depending on the layer, so only the mean of many is a prediction. A state's shares are of its weight inside VASP's PAW spheres, and another division would give other shares.", "zero_of_the_shifts": "The blank only adds HfO₂ to HfO₂, which should shift nothing, yet its vacuum step lies 0.26 ± 0.05 V from that of the stack with no layer, for an unknown cause. So the zero of these shifts is unsure by about that much, and those from the blank were mostly more negative than the measured ones. This layer's mean shift is negative from the blank and positive from the stack with no layer, so the calculation doesn't show which way it moves a threshold.", "threshold_shift_of_all_cells_V": {"mean": -0.165, "standard_error": 0.072, "cells": 125, "mean_from_the_stack_with_no_layer": 0.103}, "r2SCAN": {"vacuum_step_hafnia_less_silica_eV": -1.258, "slab_gap_eV": 3.3, "highest_filled_state_shares": {"Si": 0.0, "O": 0.93, "Hf": 0.0, "In": 0.0, "Yb": 0.07}, "lowest_empty_state_shares": {"Si": 0.04, "O": 0.38, "Hf": 0.05, "In": 0.41, "Yb": 0.12}, "threshold_shift_V": 0.637, "largest_force_left_eV_per_angstrom": 0.082, "dopants": {"In": {"effective_coordination_number": 4.16, "oxygen_bond_angstrom": 2.106, "share_of_its_oxygens_on_Si": 0.62, "share_of_its_oxygens_on_Hf": 0.25}, "Yb": {"effective_coordination_number": 4.72, "oxygen_bond_angstrom": 2.163, "share_of_its_oxygens_on_Si": 0.77, "share_of_its_oxygens_on_Hf": 0.18}}, "Si_O_Si_bridges": 38, "oxygens_on_one_Si": 21, "O_O_bonds": 0}, "structure_from_the_learned_potentials": {"cell_angstrom": [10.5, 10.5, 30.0], "elements": "Si O O Si Si O O O O Si O O O Si O Si O Si O O O O Si O Si Si Si Si O O Si O O O Si Si Si Si O O O O Si O O O Si O O O O O O O O Si O O O O O O O O O Si O Si O Si O Si O O O Hf O O Hf O Hf Hf Hf O O Hf Hf O Hf O O O Hf O Hf O O O O O Hf Hf O O Hf O Hf O O O O O O Hf Hf O O Hf O O O O O Hf O Hf O O O Hf O Hf O O O Hf Hf O O Hf O O O O O O In Yb Yb In O Yb Yb O Yb O O O O O O Yb O O", "tags": "01111010111010101101110001110011001101001000010100111111110111100010000121221121212121122221121111212221221111211112212212112222221221121211212111111111111111111111", "positions_angstrom": [[6.169, 8.598, 8.852], [9.29, 1.585, 12.717], [9.787, 3.218, 10.07], [8.319, 0.622, 11.799], [9.368, 5.579, 13.796], [3.147, 6.063, 7.093], [4.285, 6.063, 19.112], [7.966, 6.501, 6.35], [5.589, 7.969, 10.246], [8.058, 8.582, 13.663], [9.44, 5.402, 17.411], [3.481, 0.656, 8.513], [7.317, 1.811, 15.077], [1.668, 5.991, 7.783], [6.561, 8.034, 12.7], [1.436, 3.488, 6.484], [6.047, 8.139, 18.304], [2.277, 9.022, 12.542], [7.749, 8.847, 9.043], [0.971, 7.543, 16.128], [5.01, 1.141, 10.492], [1.67, 8.987, 14.126], [9.06, 3.06, 6.83], [9.16, 4.525, 7.474], [2.323, 1.757, 8.7], [10.31, 4.215, 11.244], [4.84, 4.905, 12.774], [0.983, 7.097, 10.544], [2.502, 4.258, 5.471], [5.231, 5.897, 5.693], [8.81, 7.825, 9.768], [9.177, 4.531, 12.378], [0.892, 1.212, 9.222], [1.892, 6.64, 9.263], [6.46, 7.138, 11.357], [2.039, 8.718, 15.738], [6.396, 6.218, 6.837], [4.814, 7.582, 19.289], [6.425, 4.864, 7.774], [9.197, 1.808, 7.863], [8.368, 4.715, 14.686], [5.918, 7.503, 7.692], [6.14, 3.351, 7.197], [2.119, 2.193, 7.148], [5.834, 2.175, 8.267], [2.778, 2.863, 9.821], [3.899, 4.96, 6.12], [3.9, 9.263, 12.766], [10.445, 3.09, 5.889], [4.702, 3.563, 6.448], [5.834, 5.708, 11.743], [1.414, 10.207, 11.955], [0.261, 5.703, 10.867], [1.128, 3.49, 11.849], [1.981, 7.629, 11.731], [2.645, 3.214, 11.388], [3.621, 4.418, 11.795], [8.878, 0.774, 10.266], [7.493, 2.953, 6.315], [7.972, 6.966, 10.851], [8.536, 9.566, 12.284], [10.301, 8.228, 10.33], [3.452, 7.953, 15.712], [9.209, 6.753, 8.681], [0.376, 6.528, 6.862], [5.028, 0.92, 8.931], [6.831, 8.853, 14.842], [9.854, 1.72, 9.345], [5.696, 10.062, 8.431], [9.309, 6.097, 7.232], [1.32, 4.409, 7.844], [2.81, 2.1, 14.087], [7.373, 10.09, 22.712], [5.672, 0.524, 16.818], [2.119, 2.355, 24.477], [5.623, 3.726, 23.002], [3.758, 3.436, 18.89], [0.69, 0.861, 18.85], [3.875, 6.31, 24.105], [3.62, 0.824, 18.718], [2.123, 3.725, 23.004], [5.386, 10.243, 18.548], [9.122, 8.976, 23.004], [5.672, 8.034, 20.644], [5.626, 5.164, 24.528], [7.303, 1.859, 20.419], [0.364, 7.616, 20.526], [7.372, 7.564, 22.52], [0.375, 6.311, 24.105], [0.37, 7.563, 22.52], [9.123, 7.606, 24.478], [8.665, 8.287, 18.119], [2.194, 10.008, 19.341], [5.625, 10.414, 24.527], [2.124, 4.652, 18.808], [2.149, 0.963, 20.808], [9.143, 8.816, 20.737], [2.057, 4.811, 16.933], [2.12, 7.604, 24.48], [3.769, 8.762, 18.878], [2.122, 8.975, 23.006], [7.375, 6.311, 24.104], [3.868, 7.563, 22.521], [4.258, 6.012, 13.839], [0.373, 1.062, 24.102], [0.373, 10.089, 22.714], [0.445, 2.223, 20.448], [5.515, 0.848, 20.374], [2.075, 3.573, 20.827], [0.442, 5.578, 14.098], [0.369, 2.313, 22.518], [7.072, 5.723, 19.251], [5.629, 3.392, 20.761], [10.284, 7.103, 17.611], [7.583, 7.608, 19.834], [9.123, 10.414, 24.528], [3.866, 2.313, 22.518], [8.874, 4.56, 19.109], [0.375, 4.84, 22.715], [2.124, 10.413, 24.528], [2.999, 3.568, 14.634], [5.62, 2.356, 24.473], [1.993, 8.758, 20.912], [5.594, 4.368, 18.782], [2.126, 5.163, 24.529], [3.873, 1.062, 24.103], [9.12, 2.356, 24.474], [3.873, 4.839, 22.714], [5.621, 7.606, 24.476], [9.123, 3.727, 23.002], [1.877, 10.033, 16.679], [7.374, 1.062, 24.101], [3.872, 10.089, 22.714], [9.205, 1.035, 20.439], [1.166, 6.408, 19.095], [5.622, 8.977, 23.003], [3.831, 2.107, 20.419], [7.368, 2.315, 22.517], [7.39, 0.105, 18.938], [9.38, 10.202, 18.88], [9.124, 5.164, 24.528], [9.201, 3.531, 20.87], [7.374, 4.842, 22.712], [0.503, 8.826, 18.821], [9.289, 6.348, 20.07], [3.007, 1.962, 12.419], [4.863, 0.678, 12.4], [7.744, 3.107, 13.489], [7.666, 10.495, 15.998], [5.427, 2.453, 15.654], [5.518, 4.011, 16.9], [2.292, 5.558, 15.019], [4.968, 8.008, 14.243], [6.881, 1.165, 12.29], [0.865, 1.42, 16.811], [1.396, 1.476, 14.648], [0.376, 3.483, 18.777], [4.168, 1.202, 14.443], [5.642, 3.671, 13.454], [9.134, 9.505, 14.641], [9.495, 0.569, 17.008], [0.089, 0.114, 13.522], [7.41, 3.121, 18.847], [8.815, 7.118, 13.597]]}, "structure_after_r2SCAN": {"cell_angstrom": [10.5, 10.5, 30.0], "elements": "Si O O Si Si O O O O Si O O O Si O Si O Si O O O O Si O Si Si Si Si O O Si O O O Si Si Si Si O O O O Si O O O Si O O O O O O O O Si O O O O O O O O O Si O Si O Si O Si O O O Hf O O Hf O Hf Hf Hf O O Hf Hf O Hf O O O Hf O Hf O O O O O Hf Hf O O Hf O Hf O O O O O O Hf Hf O O Hf O O O O O Hf O Hf O O O Hf O Hf O O O Hf Hf O O Hf O O O O O O In Yb Yb In O Yb Yb O Yb O O O O O O Yb O O", "tags": "01111010111010101101110001110011001101001000010100111111110111100010000121221121212121122221121111212221221111211112212212112222221221121211212111111111111111111111", "positions_angstrom": [[6.169, 8.598, 8.852], [9.364, 1.525, 12.725], [9.808, 3.209, 10.08], [8.382, 0.557, 11.817], [9.471, 5.512, 13.837], [3.147, 6.063, 7.093], [4.51, 5.829, 19.243], [7.966, 6.501, 6.35], [5.623, 7.977, 10.268], [8.174, 8.519, 13.672], [9.621, 5.138, 17.519], [3.481, 0.656, 8.513], [7.468, 1.716, 15.167], [1.668, 5.991, 7.783], [6.638, 8.021, 12.725], [1.436, 3.488, 6.484], [6.252, 7.908, 18.444], [2.363, 8.917, 12.585], [7.749, 8.847, 9.043], [1.023, 7.391, 16.196], [5.035, 1.123, 10.502], [1.713, 8.869, 14.152], [9.06, 3.06, 6.83], [9.16, 4.525, 7.474], [2.323, 1.757, 8.7], [10.359, 4.196, 11.252], [4.951, 4.843, 12.76], [0.992, 7.083, 10.548], [2.502, 4.258, 5.471], [5.231, 5.897, 5.693], [8.834, 7.84, 9.76], [9.261, 4.467, 12.433], [0.892, 1.212, 9.222], [1.892, 6.64, 9.263], [6.512, 7.142, 11.366], [2.088, 8.546, 15.746], [6.396, 6.218, 6.837], [5.016, 7.353, 19.433], [6.425, 4.864, 7.774], [9.197, 1.808, 7.863], [8.464, 4.66, 14.74], [5.918, 7.503, 7.692], [6.14, 3.351, 7.197], [2.119, 2.193, 7.148], [5.834, 2.175, 8.267], [2.817, 2.84, 9.827], [3.899, 4.96, 6.12], [3.984, 9.133, 12.837], [10.445, 3.09, 5.889], [4.702, 3.563, 6.448], [5.903, 5.706, 11.742], [1.57, 10.155, 12.004], [0.243, 5.702, 10.867], [1.203, 3.5, 11.831], [2.003, 7.563, 11.747], [2.718, 3.176, 11.402], [3.727, 4.356, 11.792], [8.897, 0.758, 10.273], [7.493, 2.953, 6.315], [8.019, 6.978, 10.853], [8.641, 9.501, 12.282], [10.336, 8.235, 10.304], [3.48, 7.734, 15.677], [9.209, 6.753, 8.681], [0.376, 6.528, 6.862], [5.028, 0.92, 8.931], [6.982, 8.739, 14.902], [9.854, 1.72, 9.345], [5.696, 10.062, 8.431], [9.309, 6.097, 7.232], [1.32, 4.409, 7.844], [2.915, 2.043, 14.129], [7.57, 9.745, 22.784], [5.808, 0.295, 16.882], [2.316, 2.01, 24.549], [5.82, 3.381, 23.074], [3.941, 3.201, 18.993], [0.873, 0.598, 18.922], [4.072, 5.965, 24.177], [3.802, 0.565, 18.814], [2.319, 3.38, 23.076], [5.576, 10.003, 18.625], [9.319, 8.632, 23.077], [5.888, 7.798, 20.781], [5.822, 4.82, 24.6], [7.502, 1.59, 20.483], [0.565, 7.359, 20.612], [7.568, 7.22, 22.592], [0.572, 5.966, 24.177], [0.567, 7.218, 22.592], [9.319, 7.261, 24.55], [8.865, 8.012, 18.233], [2.378, 9.752, 19.443], [5.821, 10.07, 24.599], [2.302, 4.403, 18.881], [2.332, 0.684, 20.89], [9.33, 8.531, 20.834], [2.208, 4.696, 17.027], [2.316, 7.26, 24.552], [3.973, 8.53, 19.009], [2.319, 8.63, 23.078], [7.571, 5.966, 24.176], [4.064, 7.218, 22.593], [4.362, 5.921, 13.85], [0.57, 0.717, 24.174], [0.569, 9.744, 22.786], [0.634, 1.945, 20.522], [5.717, 0.592, 20.424], [2.262, 3.268, 20.914], [0.544, 5.485, 14.164], [0.566, 1.968, 22.59], [7.28, 5.459, 19.376], [5.811, 3.106, 20.85], [10.474, 6.827, 17.739], [7.79, 7.335, 19.933], [9.319, 10.07, 24.6], [4.063, 1.968, 22.591], [9.057, 4.3, 19.204], [0.571, 4.496, 22.787], [2.32, 10.069, 24.601], [3.091, 3.503, 14.696], [5.817, 2.011, 24.545], [2.184, 8.484, 20.996], [5.778, 4.134, 18.914], [2.322, 4.818, 24.602], [4.07, 0.717, 24.175], [9.317, 2.011, 24.546], [4.07, 4.495, 22.786], [5.817, 7.261, 24.548], [9.32, 3.382, 23.074], [2.007, 9.852, 16.7], [7.57, 0.718, 24.173], [4.069, 9.744, 22.787], [9.392, 0.758, 20.494], [1.394, 6.155, 19.218], [5.819, 8.632, 23.076], [4.014, 1.84, 20.494], [7.565, 1.97, 22.59], [7.581, -0.115, 18.95], [9.56, 9.938, 18.941], [9.321, 4.82, 24.6], [9.39, 3.235, 20.944], [7.57, 4.497, 22.784], [0.692, 8.571, 18.913], [9.52, 6.095, 20.104], [3.066, 1.934, 12.46], [4.918, 0.58, 12.401], [7.841, 3.03, 13.56], [7.832, 10.372, 16.054], [5.557, 2.238, 15.792], [5.678, 3.806, 17.027], [2.41, 5.478, 15.092], [5.102, 7.889, 14.305], [6.941, 1.052, 12.355], [1.014, 1.211, 16.892], [1.525, 1.37, 14.707], [0.576, 3.228, 18.865], [4.279, 1.146, 14.466], [5.776, 3.617, 13.41], [9.254, 9.474, 14.624], [9.665, 0.329, 17.092], [0.2, 0.08, 13.513], [7.585, 2.879, 18.945], [8.928, 7.053, 13.599]]}, "run_times": ["melt and quench of 2 cells with the learned potential PET-MAD, 64 runs (164 atoms): 4,088 to 6,541 s each on 4 vCPUs (AMD EPYC).", "r²SCAN relaxation in VASP, 127 runs (164 atoms): 902 to 9,894 s each on 16 vCPUs (AMD EPYC, Intel Xeon).", "HSE06 single point in VASP, 4 runs (164 atoms): 1,234 to 2,274 s each on 16 vCPUs (AMD EPYC).", "r²SCAN relaxation in VASP, with no result as it passed its time limit: 24,004 s on 16 vCPUs (AMD EPYC)."]}